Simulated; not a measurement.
{"formula": "K2Pb(OH)6", "space_group": "R-3", "property": "point defect", "of": {"defect": "F on O's site"}, "method": {"name": "HSE06 supercell at one k-point, with the atoms held where r²SCAN left them after a search in PBEsol, and corrected for its size", "program": "VASP 6.6.1, with our DFT code for the band gap and the permittivities, and pydefect 0.10.1 for the correction"}, "notes": ["Charges from +1 to −3 were calculated, in a supercell of 105 atoms whose images lie 11.0 Å apart. There, at one mean-value k-point, away from Γ, VASP relaxed 17 defect structures with PBEsol, and then, with r²SCAN, the best at each charge that the defect held. A relaxation stops, often at its first step in the second functional, once it is predicted to gain under 4 meV more in the first or 8 meV in the second, and that gain is counted. One that runs out of steps may have up to 50 meV left. The size correction (after Kumagai and Oba) uses a static permittivity of 7.0 to 7.9 by axis.", "Only the nearest neighbours are listed, so longer bonds may be left out.", "In such a compound of Pb, HSE06's gap may be too wide as well as too narrow, and the levels' depths err with it.", "The remaining notes are on the crystal's structure and ground state.", "The gap in r²SCAN is typically 20 to 30% too narrow, by our tests."], "caution": "Some of these results are doubtful; see the notes after them.", "values": {"host_band_gap_eV": 3.79, "stable_charges": null, "transition_levels": [{"charges": "+1/-1", "above_valence_band_eV": null, "below_conduction_band_eV": null}]}, "structure": {"cell": {"a": 6.641, "c": 12.839}, "sites": [["K", "6c", 0, 0, 0.2875], ["Pb", "3a", 0, 0, 0], ["O", "18f", 0.0293, 0.4472, 0.762], ["H", "18f", 0.0018, 0.449, 0.1953]], "relaxed_in": "r²SCAN", "starting_structure": "a calculated one from the Materials Project"}, "ground_state": {"method": "r²SCAN", "program": "our DFT code", "energy_above_hull_meV_per_atom": 0, "magnetic_order": "none"}, "notes_on_the_results": {"notes": ["VASP then ran HSE06 on five of the defect's structures and on the perfect cell, with the atoms held. Those are the states that were stable in r²SCAN or might become so, and the hybrid hasn't tested any other charge. The valence-band top is the perfect cell's highest level, moved by r²SCAN's step from its k-point to the true top, and the gap of 3.8 eV is HSE06's by our DFT code. These values leave out spin–orbit coupling, which hardly changes the ground state's gap.", "As the Fermi level rises through the gap, the defect's charge seems to go from +1 to −1. (+1/−1) isn't settled: at a charge of 0, the study in r²SCAN, with self-interaction taken out, traps its electron, and the hybrid binds it less than that study does, and by under 0.6 eV if at all, on a structure from that study. Whatever that state's energy, the charges +1 and −1 cross 3.08 eV above the valence-band top and 0.71 eV below the conduction-band bottom, so the donor level is at least that deep. The charge of −1 may not be stable at all, since the state at a charge of 0 may lie lower.", "Counting from the valence-band top, the study from r²SCAN's energies, in the same gap, has (+1/0) at 2.56 eV; (0/−1) unsettled at 3.45 eV. That study's energy at a charge of 0 isn't plain r²SCAN's, whose self-interaction tends to spread a carrier. The trapped electron's energy is taken from its orbital, as calculated in the same structure without that carrier. Not all of that study's levels are settled.", "At a charge of +1, it has 2 H at 1.66 to 1.84 Å and 1 Pb at 2.29 Å, where O had 2 H at 0.98 to 1.84 Å and 1 Pb at 2.18 Å, and one H atom has moved 0.8 Å away from the defect's site. At a charge of −1, it has 2 H at 1.59 to 1.89 Å and 1 Pb at 2.27 Å, where O had 2 H at 0.98 to 1.84 Å and 1 Pb at 2.18 Å, and lies 0.3 Å off the site.", "At a charge of +1, HSE06 leaves a force of 0.9 eV/Å, net of any in the perfect cell, on an atom, so that state might gain up to some tenths of an eV by relaxing. With self-interaction taken out, the study in r²SCAN traps an electron 1.24 eV from the conduction-band bottom, at a charge of 0. Methods can differ by half an eV or more on such a carrier, even on one structure.", "These further numbers aren't settled. A state at a charge of 0 isn't counted, since a carrier is bound less than in r²SCAN with its self-interaction taken out. If it is counted, then by HSE06's own states, at +1, 0, −1, −2 and −3, the metastable (+1/0) lies 0.47 eV below the conduction-band bottom."], "on_the_method": {"known_error": "Twenty donors' levels were 0.13 eV from measured ones on average, but the eight deeper than 0.1 eV were 0.3 off and the worst 1.2."}}, "run_times": {"this_property": ["Our DFT code, r²SCAN single point (15 atoms, 4×4×4 k-mesh): 5 s on 4 vCPUs (Intel Xeon).", "Our DFT code, HSE06 single point (15 atoms, 4×4×4 k-mesh): 23 s on 16 vCPUs (Intel Xeon).", "Our DFT code, r²SCAN single point with band energies (15 atoms, 5×5×5 k-mesh, bands at 4 k-points): 9 s on 4 vCPUs (Intel Xeon).", "Our DFT code, r²SCAN DFPT Γ-point phonons, permittivity and Born charges with their ground state (15 atoms, 80 k-points, further k-points of its own for the field's response): 22 s on 16 vCPUs (AMD EPYC).", "pydefect, finite-size charge corrections, 27 runs: 2 to 5 s each on 4 vCPUs, summing to 75 s.", "Its runs, timed or not, include those on the perfect crystal, and the semilocal search for the defect's structures."]}}